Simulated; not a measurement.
{"formula": "MgScRhO4", "space_group": "Imma", "property": "lattice thermal conductivity", "of": {"temperature_K": 600}, "method": {"name": "the phonons' Boltzmann equation with three-phonon, four-phonon and isotope scattering, and wave-like tunnelling between branches, on forces from r²SCAN", "program": "The DFT code, phono3py 4.13 and FourPhonon 1.3, with our own scripts for the force constants", "known_error": "In our test of r²SCAN near 300 K on 44 crystals that are bonded in three dimensions, it lay typically 13% above single crystals' measured values and 50% above polycrystals', and one in ten was off by a factor of 2."}, "notes": ["The conductivity is a mean over directions, for the perfect lattice as it is at 0 K, whether or not that survives to this temperature.", "The force constants were fitted to the forces in 100 randomly displaced supercells, with Born charges found by perturbation theory with r²SCAN.", "The strongest bonds set the cubic forces' share, which says little of a loosely held atom.", "The carriers' medians are weighted by the heat that each mode carries, and that of the free path needn't be the product of the other two. These medians follow whichever modes still carry the heat, so more scattering can raise them.", "Branches are counted from the lowest at each wavevector.", "The phonons' mesh has 490 wavevectors, and a listed mode's share of the heat is that of all its equivalent wavevectors together. The modes nearest Γ also stand for the longer waves that the mesh misses, so their shares, and those of the lowest frequencies, depend on the mesh.", "Tunnelling between branches is in the conductivity, and is left out of the shares of the heat and of the medians.", "The crystal is taken as perfectly ordered, and any mixing of its elements on one kind of site, as in a solid solution, would usually lower the conductivity, and greatly if their masses differ widely.", "An element's sites are numbered in the order in which the structure lists them.", "Wavevectors q are in the reciprocal axes of the conventional cell.", "The remaining notes are on the crystal's structure and ground state.", "In our tests on compounds of Rh, Ir, Pd, Pt or Au with oxygen or a halogen, the gap in r²SCAN was typically 30 to 50% narrower than HSE06's, which may itself be too wide."], "structure": {"cell": {"a": 6.171, "b": 6.168, "c": 8.376}, "sites": [["Mg", "4e", 0, 0.25, 0.6334], ["Sc", "4c", 0.25, 0.25, 0.25], ["Rh", "4a", 0, 0, 0], ["O", "8h", 0, 0.0215, 0.2471], ["O", "8i", 0.2249, 0.25, 0.9969]], "relaxed_in": "r²SCAN", "starting_structure": "a calculated one from the Alexandria database"}, "values": {"conductivity_W_per_m_K": 16, "conductivity_by_axis_W_per_m_K": {"a": 15, "b": 18, "c": 14}, "isotopically_pure_conductivity_W_per_m_K": 16, "conductivity_in_100_nm_grains_W_per_m_K": 8.9, "conductivity_by_axis_within_one_100_nm_grain_W_per_m_K": {"a": 8.9, "b": 11, "c": 7.2}, "frequency_below_which_heat_is_carried_in_100_nm_grains_cm-1": {"50%": 105, "90%": 229}, "percent_of_heat_by_the_lowest_three_branches_in_100_nm_grains": 73, "lattice_thermal_diffusivity_mm2_per_s": 4.7, "isochoric_heat_capacity_MJ_per_m3_K": 3.35, "heat_carriers": {"median_free_path_nm": 67, "median_speed_km_per_s": 3.5, "median_lifetime_ps": 16, "percent_of_heat_capacity_that_carries_half_the_heat": 0.8}, "frequency_below_which_heat_is_carried_cm-1": {"50%": 78, "90%": 190}, "percent_of_heat_by_frequency_cm-1": {"0 to 50": 24, "50 to 75": 21, "75 to 100": 21, "100 to 125": 13, "125 to 150": 6, "150 to 175": 3, "175 to 200": 3, "200 to 225": 3, "225 to 250": 1, "over 250": 5}, "percent_of_heat_by_branch": {"1": 27, "2": 34, "3": 23, "4": 1, "5": 1, "6": 1, "7 to 42": 12}, "modes_that_carry_the_most_heat": [{"branch": 3, "at": "q = (0, 1/7, 0)", "equivalent_wavevectors": 2, "frequency_cm-1": 59, "speed_km_per_s": 7.5, "lifetime_ps": 36, "percent_of_heat": 2.6}, {"branch": 3, "at": "q = (0, 1/7, 1/5)", "equivalent_wavevectors": 4, "frequency_cm-1": 79, "speed_km_per_s": 7.0, "lifetime_ps": 23, "percent_of_heat": 2.5}, {"branch": 2, "at": "q = (1/7, 1/7, 1/5)", "equivalent_wavevectors": 8, "frequency_cm-1": 54, "speed_km_per_s": 4.0, "lifetime_ps": 40, "percent_of_heat": 2.5}, {"branch": 2, "at": "q = (0, 1/7, 0)", "equivalent_wavevectors": 2, "frequency_cm-1": 28, "speed_km_per_s": 3.6, "lifetime_ps": 150, "percent_of_heat": 2.4}, {"branch": 1, "at": "q = (0, 0, 1/5)", "equivalent_wavevectors": 2, "frequency_cm-1": 28, "speed_km_per_s": 3.5, "lifetime_ps": 140, "percent_of_heat": 2.2}, {"branch": 3, "at": "q = (1/7, 1/7, 1/5)", "equivalent_wavevectors": 8, "frequency_cm-1": 93, "speed_km_per_s": 6.4, "lifetime_ps": 14, "percent_of_heat": 2.2}, {"branch": 3, "at": "q = (1/7, 0, 1/5)", "equivalent_wavevectors": 4, "frequency_cm-1": 77, "speed_km_per_s": 6.8, "lifetime_ps": 20, "percent_of_heat": 2.0}, {"branch": 2, "at": "q = (1/7, 1/7, 0)", "equivalent_wavevectors": 4, "frequency_cm-1": 46, "speed_km_per_s": 4.1, "lifetime_ps": 55, "percent_of_heat": 2.0}], "heat_capacity_weighted_anharmonic_linewidth_percent_of_frequency": 1.9, "cubic_forces_at_classical_thermal_displacements_percent_of_harmonic": 22, "four_phonon_percent_of_heat_carrying_phonons_scattering": 8, "tunnelling_percent_of_conductivity": 4}, "ground_state": {"method": "r²SCAN", "program": "dft", "energy_above_hull_meV_per_atom": 9, "magnetic_order": "none"}, "notes_on_the_results": {"notes": ["The conductivity would be 9% higher without four-phonon scattering, and unchanged in the relaxation-time approximation.", "Our own correction for the longest sound waves, which phono3py's mesh samples poorly, gives 15% of the conductivity.", "The grains' walls are taken to scatter every phonon. The conductivity in grains includes 0.56 W/(m K) of tunnelling, which was calculated again with the walls' scattering added to the modes' widths. The values by axis within one grain include tunnelling.", "Tunnelling isn't calculated again for the mean values without four-phonon scattering and with one isotope of each element, but is held at 0.56 W/(m K).", "By the fitted force constants, the lowest optical mode at Γ is 147 cm⁻¹, moving the atoms mostly along c, with 64% of its kinetic energy on Rh and 25% on O (24% on O1); and the lowest mode of the waves that double the cell, at q = (0, 1/2, 1/2), is 91 cm⁻¹, with 34% of its kinetic energy on Rh, 30% on Sc and 30% on O (16% on O2 and 14% on O1). A mode can be low because its atoms are heavy, so these shares needn't show which atom is held most loosely.", "A separate calculation of its harmonic spectrum, by frozen waves, found no imaginary mode at its own wavevectors."]}, "run_times": {"this_property": ["Drawing of randomly displaced supercells: 2 s on 4 vCPUs (AMD EPYC).", "r²SCAN single point, 88 runs: from 6 s (56 atoms, 9 k-points) to 22 s (70 atoms, 16 k-points) on 16 vCPUs (AMD EPYC), summing to 18 min.", "r²SCAN single point, 16 runs (42 atoms, 12 k-points): 23 to 26 s each on 4 vCPUs (AMD EPYC), summing to 6.5 min.", "r²SCAN DFPT permittivity and Born charges with their ground state (14 atoms, 5×5×5 k-mesh, further k-points of its own for the field's response): 32 s on 16 vCPUs (AMD EPYC).", "phono3py and FourPhonon, phonon Boltzmann transport with three-phonon scattering and randomly sampled four-phonon processes, after a fit of force constants to given forces (14 atoms, 490 three-phonon q-points): 4.3 min on 16 vCPUs (Intel Xeon).", "Together these used 6.6 vCPU-hours."]}}